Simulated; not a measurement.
{"formula": "VCrB3", "space_group": "Cmcm", "property": "surface energy and work function", "of": {"face": "(0 1 0)", "termination": "Cr, with B at 0.57 Å beneath it as cut"}, "method": {"name": "r²SCAN on a slab", "program": "dft", "known_error": "In our r²SCAN tests on four faces of Fe and Ni, work functions were 0.25 to 1.0 eV too low, and Fe's mean surface energy matched measurement; other magnets' are untested."}, "notes": ["The slab was started in the crystal's magnetic order, and no other was tried at the face.", "The surface stress is rough: in our test on one face of a metal, it went from 0.8 to 1.9 N/m with the mesh and the thickness.", "The moments are sizes, for each element's outermost atoms, however deep those lie. Each is within a sphere whose radius is about 0.4 of its atom's shortest bond, so a change in that bond at the face changes the value by that alone.", "The cut breaks 45.2 Cr–Cr (2.69 to 2.70 Å) and 22.6 Cr–B (2.26 Å) bonds per nm², for the two new faces together.", "The slab is bare and stoichiometric. A learned potential (PET-OMat) chose its cut and starting positions, from which r²SCAN relaxed it. A reconstruction may have been missed, and no other thickness was tried.", "The remaining notes are on the crystal's structure and ground state.", "r²SCAN can give a metal moments that are too large, or that the real one lacks, and can choose the wrong order."], "values": {"surface_energy_J_per_m2": 2.75, "work_function_eV": 4.12, "tensile_surface_stress_averaged_over_directions_N_per_m": -1.5, "outer_atoms_move_out_from_slab_middle_A": {"Cr": 0.04}, "moment_within_spheres_of_topmost_atoms_μB": {"Cr": 2.48}, "their_moment_within_spheres_in_the_crystal_μB": {"Cr": 1.13}}, "structure": {"cell": {"a": 2.994, "b": 18.133, "c": 2.957}, "sites": [["V", "4c", 0, 0.0716, 0.25], ["Cr", "4c", 0, 0.7964, 0.25], ["B", "4c", 0, 0.3806, 0.25], ["B", "4c", 0, 0.4761, 0.25], ["B", "4c", 0, 0.672, 0.25]], "relaxed_in": "r²SCAN", "starting_structure": "a calculated one, made by putting other elements into a structure from the Materials Project or the Crystallography Open Database and relaxing it with the learned potential PET-OMat", "slab": {"atoms": 40, "thickness_A": 18.1, "surface_cell": {"a": 4.2, "b": 4.21, "gamma": 90.7}}}, "ground_state": {"method": "r²SCAN", "program": "dft", "energy_above_hull_meV_per_atom": 0, "magnetic_order": "antiferromagnetic"}, "run_times": {"this_property": ["The learned potential PET-OMat, first guess at the structure, which DFT may not use (20 atoms): 15 s on 4 vCPUs (AMD EPYC).", "The learned potential PET-OMat, screening and relaxations of candidate slabs, 4 runs: from 33 s (at most 96 atoms, 1 face) to 2.2 min (at most 96 atoms, 8 faces) on 16 vCPUs (AMD EPYC), summing to 6.7 min.", "r²SCAN relaxation in a fixed cell, 3 runs (spin-polarised, cell with vacuum): from 60 s (40 atoms, 81 k-points, 5 steps) to 3.5 min (60 atoms, 36 k-points, 6 steps) on 16 vCPUs (AMD EPYC), summing to 6.7 min.", "r²SCAN single point, 6 runs (spin-polarised): from 40 s (20 atoms, 1,320 k-points) to 5.4 min (80 atoms, 60 k-points, cell with vacuum) on 16 vCPUs, summing to 15 min.", "Together these used 7.6 vCPU-hours.", "These runs were for 3 cuts of its faces together."]}}